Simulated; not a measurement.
{"material": "Nb on α-Ga₂O₃(0001)", "family": "contacts to zinc oxide and gallium oxide", "design": {"semiconductor": "alpha-Ga2O3", "face": "(0001)", "contact": "Nb"}, "name": "Nb on α-Ga₂O₃(0001)", "semiconductor": "alpha-Ga2O3", "semiconductor_face": "(0001)", "contact": "Nb", "contact_structure": "bcc", "contact_space_group": "Im-3m", "spin": "none, so any magnetic order is left out", "terminating_element": null, "segregated_element": null, "method": "Periodic cells of alternating semiconductor and contact, each with two interfaces and its own orientation of the contact, which takes the strain. The learned potential PET-MAD chose each cell's endings and arrangement. Our DFT code then relaxed all but the semiconductor's middle in r²SCAN (PAW, 480 eV). A barrier joins r²SCAN's Fermi level to the bulk's HSE06 band edges through the electrostatic potential in that middle, with spin–orbit coupling in the valence edge. It and the interface energy are means of the cell's two interfaces. The interface energy is against the bulk semiconductor and the strained contact, whose strain energy is the learned potential's, at the chemical potentials given, which are in the middle of any range that is left free, and against the pure element for any added atoms. That with no reservoir has each cell at the potentials that favour it least, of those that the two crystals allow. A relaxation has settled once its forces are under 0.12 eV/Å and the next step promises under 0.03 eV, or once they are under 0.35 eV/Å and two steps have gained under 0.03 eV.", "check_against_measurements": {"summary": "This method failed its comparison with measurements on such contacts. Against published electron barriers of 28 contacts on ZnO and β-Ga₂O₃, it was 0.57 eV off (root mean square), and 0.28 eV too low on average. The difference between two contacts was 0.75 eV off, which is worse than the 0.25 eV of predicting none, as it makes barriers vary with the metal far more than measured ones do. Compounds and interface energies are unchecked. That comparison came before the search was made to favour stoichiometric faces, and a rerun of most of its cases was still worse than predicting none. The calculated gaps of ZnO and β-Ga₂O₃ are only 2.50 and 4.19 eV, against a measured 3.35 (as quoted in Allen's thesis, University of Canterbury, 2008) and 4.88 (as quoted by Mock et al., Physical Review B 96, 245205, 2017), so hole barriers are probably too low. So these values are this method's, and aren't known to be a real contact's.", "properties": {}}, "notes": ["every interface is clean and at 0 K; the search lets the outer 3 to 4 Å of each crystal mix, which for a reactive metal can take up most or all of the contact, as that may be only 11 Å thick", "the search is short and can miss the lowest arrangement, and the barriers have no image lowering or band bending", "the k-mesh is shifted to leave out the zone's centre, so states at a band's very edge aren't sampled; a negative barrier means that the Fermi level lies in the band, and its size is rough", "VASP supplied the band edges' small steps from the k-mesh to the true extrema, and the spin–orbit shift", "in choosing the cells, any more or less O than a stoichiometric face has was priced at whichever end of the semiconductor's range of chemical potentials favours it least"], "caution": "Some of these results are doubtful; see the notes after them.", "electron_barrier_eV": 0.63, "hole_barrier_eV": 3.99, "hse06_band_gap_eV": 4.62, "interface_energy_J_per_m2": -0.88, "interface_energy_with_no_reservoir_J_per_m2": 0.48, "values_are": "means over the cells", "cells_without_a_result": 0, "barrier_standard_error_eV": 0.28, "barrier_standard_error_is": "from the difference between a cell's two interfaces", "chemical_potentials_against_the_elements_eV": {"Ga": -2.59, "O": -1.72, "Nb": 0.0}, "cells": [{"contact_face": "(211)", "contact_strains_percent": [6.7, 0.6], "area_angstrom2": 43.0, "formula": "Ga32Nb30O52", "electron_barrier_eV": 0.69, "hole_barrier_eV": 3.93, "interface_energy_J_per_m2": -0.85, "rough_electron_barriers_at_the_semiconductors_upper_and_lower_faces_from_the_field_in_its_middle_eV": [0.18, 1.21], "depth_of_the_deepest_atom_whose_bonding_differs_from_the_bulks_angstrom": 4.9, "k_mesh": [6, 4, 1], "largest_force_eV_per_angstrom": 0.119, "relaxation_settled": true, "thickest_mixed_layer_angstrom": 1.8, "contact_atoms": 30, "contact_atoms_over_3.6_angstrom_from_the_semiconductors": 12, "structure_from_the_learned_potential": {"lattice_angstrom": [[4.984, 0.0, 0.0], [0.0, 8.633, 0.0], [-1.93, 0.5, 32.311]], "species": ["Nb", "Nb", "Nb", "Nb", "Nb", "Nb", "O", "O", "O", "Nb", "Nb", "O", "O", "Nb", "Ga", "O", "Ga", "Ga", "Ga", "O", "O", "O", "O", "O", "O", "Ga", "Ga", "Ga", "Ga", "O", "O", "O", "O", "O", "O", "Ga", "Ga", "Ga", "Ga", "O", "O", "O", "O", "O", "O", "Ga", "Ga", "Ga", "Ga", "O", "O", "O", "O", "O", "O", "Ga", "Ga", "Ga", "Ga", "O", "O", "O", "O", "O", "O", "Ga", "Ga", "Ga", "Ga", "O", "O", "O", "O", "O", "O", "Ga", "Ga", "Ga", "Ga", "O", "O", "O", "O", "O", "O", "Ga", "Ga", "Ga", "Ga", "O", "O", "O", "O", "Nb", "Nb", "Nb", "Nb", "Nb", "Nb", "Nb", "Nb", "Nb", "Nb", "Nb", "Nb", "Nb", "Nb", "Nb", "Nb", "Nb", "Nb", "Nb", "Nb", "Nb"], "cartesian_positions_angstrom": [[2.678, 2.035, -13.047], [2.461, 4.957, -13.076], [2.675, 7.849, -12.979], [0.153, 3.07, -11.708], [4.795, 5.973, -11.695], [0.483, 0.213, -11.624], [1.445, 4.688, -11.219], [3.174, 2.903, -11.089], [3.76, 7.721, -11.073], [2.184, 6.523, -10.315], [3.054, 1.029, -10.18], [3.76, 5.295, -9.97], [1.508, 8.291, -9.741], [2.399, 3.813, -9.391], [0.3, 2.213, -9.269], [1.251, 5.515, -8.868], [4.774, 0.007, -8.054], [2.42, 1.588, -7.493], [0.099, 5.637, -7.35], [0.724, 7.354, -6.882], [3.313, 5.728, -6.837], [0.708, 1.263, -6.706], [3.326, 3.039, -6.786], [3.355, 0.062, -6.721], [0.962, 4.167, -6.714], [-0.02, 2.86, -5.811], [2.501, 7.182, -5.92], [4.999, 0.003, -5.231], [2.504, 4.315, -5.494], [1.748, 8.486, -4.498], [4.222, 1.557, -4.477], [1.532, 2.86, -4.506], [4.196, 4.203, -4.5], [1.72, 5.886, -4.594], [4.021, 7.199, -4.506], [2.492, 1.439, -3.657], [0.0, 5.755, -3.657], [0.0, 2.878, -3.064], [2.492, 7.194, -3.064], [0.757, 4.445, -2.24], [3.249, 2.75, -2.24], [0.979, 1.439, -2.24], [3.249, 0.128, -2.24], [0.757, 7.066, -2.24], [3.471, 5.755, -2.24], [2.492, 4.316, -1.417], [0.0, 0.0, -1.417], [2.492, 1.439, -0.823], [0.0, 5.755, -0.823], [4.228, 1.311, 0.0], [1.736, 3.006, 0.0], [4.005, 4.316, 0.0], [1.736, 5.627, 0.0], [4.228, 7.322, 0.0], [1.513, 8.633, 0.0], [0.0, 2.878, 0.823], [2.492, 7.194, 0.823], [2.492, 4.316, 1.417], [4.984, 8.633, 1.417], [3.249, 5.884, 2.24], [0.757, 4.188, 2.24], [3.471, 2.878, 2.24], [0.757, 1.567, 2.24], [3.249, 8.505, 2.24], [0.979, 7.194, 2.24], [0.0, 5.755, 3.064], [2.492, 1.439, 3.064], [0.0, 2.878, 3.657], [2.492, 7.194, 3.657], [1.684, 2.791, 4.611], [4.266, 4.432, 4.493], [1.528, 5.747, 4.565], [4.247, 7.091, 4.449], [1.698, 0.145, 4.54], [3.994, 1.457, 4.481], [2.586, 4.312, 5.434], [4.925, 8.65, 5.275], [0.031, 5.78, 5.833], [2.429, 1.471, 5.915], [3.322, 5.665, 6.571], [3.455, 0.048, 6.667], [3.218, 2.964, 6.728], [0.745, 7.371, 6.818], [0.77, 1.357, 7.003], [0.843, 4.492, 7.101], [2.604, 7.156, 7.363], [4.88, 2.936, 7.488], [0.047, 8.585, 8.224], [1.337, 5.411, 8.737], [4.485, 2.802, 9.359], [1.794, 8.563, 9.49], [4.581, 5.533, 9.568], [1.926, 2.694, 9.595], [3.204, 7.056, 10.025], [3.253, 1.246, 10.024], [3.152, 4.179, 10.229], [0.693, 2.611, 11.206], [0.75, 8.384, 11.296], [0.632, 5.503, 11.476], [3.176, 0.646, 12.654], [3.159, 6.397, 12.724], [3.18, 3.512, 12.765], [0.671, 4.442, 14.056], [0.676, 7.36, 14.034], [0.691, 1.583, 14.004], [3.146, 5.458, 15.351], [3.169, 8.339, 15.347], [3.188, 2.559, 15.352], [0.628, 6.45, 16.631], [0.698, 0.682, 16.621], [0.689, 3.55, 16.653], [3.122, 7.39, 17.943], [3.231, 1.626, 18.011], [3.137, 4.494, 17.964]]}, "structure_relaxed_in_r2scan": {"lattice_angstrom": [[4.984, 0.0, 0.0], [0.0, 8.633, 0.0], [-1.938, 0.689, 32.234]], "species": ["Nb", "Nb", "Nb", "Nb", "Nb", "Nb", "O", "O", "O", "Nb", "Nb", "O", "O", "Nb", "Ga", "O", "Ga", "Ga", "Ga", "O", "O", "O", "O", "O", "O", "Ga", "Ga", "Ga", "Ga", "O", "O", "O", "O", "O", "O", "Ga", "Ga", "Ga", "Ga", "O", "O", "O", "O", "O", "O", "Ga", "Ga", "Ga", "Ga", "O", "O", "O", "O", "O", "O", "Ga", "Ga", "Ga", "Ga", "O", "O", "O", "O", "O", "O", "Ga", "Ga", "Ga", "Ga", "O", "O", "O", "O", "O", "O", "Ga", "Ga", "Ga", "Ga", "O", "O", "O", "O", "O", "O", "Ga", "Ga", "Ga", "Ga", "O", "O", "O", "O", "Nb", "Nb", "Nb", "Nb", "Nb", "Nb", "Nb", "Nb", "Nb", "Nb", "Nb", "Nb", "Nb", "Nb", "Nb", "Nb", "Nb", "Nb", "Nb", "Nb", "Nb"], "cartesian_positions_angstrom": [[2.676, 1.948, -13.097], [2.516, 4.894, -13.032], [2.668, 7.792, -13.008], [0.19, 3.034, -11.711], [4.774, 5.937, -11.695], [0.436, 0.179, -11.665], [1.449, 4.672, -11.18], [3.166, 2.955, -11.254], [3.72, 7.718, -11.079], [2.157, 6.525, -10.318], [2.979, 1.064, -10.291], [3.773, 5.374, -9.907], [1.454, 8.296, -9.782], [2.506, 3.751, -9.442], [0.244, 2.319, -9.233], [1.307, 5.504, -8.827], [4.793, 0.037, -8.078], [2.438, 1.592, -7.527], [0.109, 5.648, -7.384], [0.727, 7.368, -6.833], [3.343, 5.734, -6.758], [0.718, 1.289, -6.697], [3.315, 3.041, -6.754], [3.375, 0.064, -6.701], [0.936, 4.232, -6.6], [-0.024, 2.868, -5.804], [2.501, 7.198, -5.913], [4.993, -0.0, -5.265], [2.509, 4.333, -5.491], [1.738, 8.496, -4.48], [4.227, 1.552, -4.457], [1.528, 2.864, -4.471], [4.181, 4.194, -4.446], [1.735, 5.906, -4.536], [4.022, 7.215, -4.466], [2.492, 1.439, -3.657], [0.0, 5.755, -3.657], [0.0, 2.878, -3.064], [2.492, 7.194, -3.064], [0.757, 4.445, -2.24], [3.249, 2.75, -2.24], [0.979, 1.439, -2.24], [3.249, 0.128, -2.24], [0.757, 7.066, -2.24], [3.471, 5.755, -2.24], [2.492, 4.316, -1.417], [0.0, 0.0, -1.417], [2.492, 1.439, -0.823], [0.0, 5.755, -0.823], [4.228, 1.311, 0.0], [1.736, 3.006, 0.0], [4.005, 4.316, 0.0], [1.736, 5.627, 0.0], [4.228, 7.322, 0.0], [1.513, 8.633, 0.0], [0.0, 2.878, 0.823], [2.492, 7.194, 0.823], [2.492, 4.316, 1.417], [4.984, 8.633, 1.417], [3.249, 5.884, 2.24], [0.757, 4.188, 2.24], [3.471, 2.878, 2.24], [0.757, 1.567, 2.24], [3.249, 8.505, 2.24], [0.979, 7.194, 2.24], [0.0, 5.755, 3.064], [2.492, 1.439, 3.064], [0.0, 2.878, 3.657], [2.492, 7.194, 3.657], [1.688, 2.787, 4.582], [4.265, 4.432, 4.469], [1.524, 5.741, 4.536], [4.249, 7.094, 4.427], [1.689, 0.147, 4.501], [3.998, 1.447, 4.448], [2.588, 4.305, 5.434], [4.922, 8.65, 5.309], [0.043, 5.782, 5.838], [2.424, 1.452, 5.908], [3.328, 5.653, 6.541], [3.429, 0.027, 6.625], [3.231, 2.951, 6.68], [0.748, 7.372, 6.782], [0.748, 1.33, 6.94], [0.851, 4.483, 7.075], [2.624, 7.123, 7.392], [4.889, 2.924, 7.457], [0.057, 8.532, 8.268], [1.287, 5.408, 8.784], [4.458, 2.793, 9.284], [1.784, 8.559, 9.484], [4.496, 5.501, 9.486], [1.923, 2.615, 9.558], [3.182, 7.023, 10.032], [3.253, 1.211, 10.005], [3.128, 4.147, 10.213], [0.661, 2.568, 11.166], [0.762, 8.347, 11.328], [0.595, 5.439, 11.473], [3.192, 0.634, 12.664], [3.107, 6.384, 12.711], [3.139, 3.492, 12.748], [0.668, 4.468, 14.019], [0.659, 7.355, 14.017], [0.693, 1.595, 13.946], [3.164, 5.514, 15.304], [3.174, 8.388, 15.291], [3.21, 2.619, 15.295], [0.651, 6.545, 16.581], [0.715, 0.777, 16.544], [0.711, 3.656, 16.561], [3.129, 7.511, 17.885], [3.256, 1.737, 17.886], [3.157, 4.62, 17.904]]}}, {"contact_face": "(211)", "contact_strains_percent": [6.7, 0.6], "area_angstrom2": 43.0, "formula": "Ga41Nb30O66", "electron_barrier_eV": 0.57, "hole_barrier_eV": 4.05, "interface_energy_J_per_m2": -0.92, "rough_electron_barriers_at_the_semiconductors_upper_and_lower_faces_from_the_field_in_its_middle_eV": [0.76, 0.38], "k_mesh": [6, 4, 1], "largest_force_eV_per_angstrom": 0.072, "relaxation_settled": true, "thickest_mixed_layer_angstrom": 1.2, "contact_atoms": 30, "contact_atoms_over_3.6_angstrom_from_the_semiconductors": 12, "structure_from_the_learned_potential": {"lattice_angstrom": [[4.984, 0.0, 0.0], [0.0, 8.633, 0.0], [0.728, 3.302, 37.757]], "species": ["Nb", "Nb", "Nb", "Nb", "Nb", "Nb", "Nb", "O", "Nb", "Nb", "O", "Ga", "O", "O", "Ga", "Ga", "Ga", "O", "O", "O", "O", "O", "O", "Ga", "Ga", "Ga", "Ga", "O", "O", "O", "O", "O", "O", "Ga", "Ga", "Ga", "Ga", "O", "O", "O", "O", "O", "O", "Ga", "Ga", "Ga", "Ga", "O", "O", "O", "O", "O", "O", "Ga", "Ga", "Ga", "Ga", "O", "O", "O", "O", "O", "O", "Ga", "Ga", "Ga", "Ga", "O", "O", "O", "O", "O", "O", "Ga", "Ga", "Ga", "Ga", "O", "O", "O", "O", "O", "O", "Ga", "Ga", "Ga", "Ga", "O", "O", "O", "O", "O", "O", "Ga", "Ga", "Ga", "Ga", "O", "O", "O", "O", "O", "O", "Ga", "Ga", "Ga", "Ga", "O", "O", "O", "O", "O", "O", "Ga", "Nb", "Nb", "Nb", "O", "O", "Nb", "Nb", "Nb", "Nb", "Nb", "Nb", "Nb", "Nb", "Nb", "Nb", "Nb", "Nb", "Nb", "Nb", "Nb", "Nb", "Nb", "Nb"], "cartesian_positions_angstrom": [[4.444, 5.827, -15.48], [4.34, 0.108, -15.467], [4.388, 2.943, -15.42], [1.811, 7.862, -14.412], [1.983, 5.032, -14.216], [1.875, 2.078, -14.051], [4.624, 3.826, -12.824], [2.201, 6.528, -12.867], [4.196, 6.746, -12.771], [4.266, 0.954, -12.721], [1.636, 3.66, -12.731], [1.653, 0.316, -11.903], [4.423, 2.53, -11.332], [3.278, 8.134, -11.233], [0.12, 5.72, -10.383], [2.717, 7.397, -9.572], [4.982, 2.712, -9.54], [1.792, 5.769, -9.42], [1.769, 2.825, -9.07], [4.323, 4.42, -9.067], [1.694, 0.107, -8.95], [4.409, 6.986, -8.937], [4.083, 1.292, -8.89], [2.496, 4.341, -8.248], [0.078, 8.608, -8.013], [2.527, 1.462, -7.743], [4.918, 5.742, -7.424], [3.17, 5.646, -6.819], [3.275, 3.034, -6.817], [0.978, 4.325, -6.82], [3.483, 8.609, -6.726], [0.779, 7.269, -6.712], [0.831, 1.315, -6.712], [0.005, 2.859, -5.921], [2.493, 7.22, -5.86], [4.975, 0.02, -5.269], [2.494, 4.299, -5.338], [1.728, 8.501, -4.478], [4.219, 1.586, -4.498], [1.514, 2.881, -4.515], [4.238, 4.206, -4.547], [1.74, 5.869, -4.512], [4.01, 7.187, -4.5], [2.492, 1.439, -3.657], [0.0, 5.755, -3.657], [0.0, 2.878, -3.064], [2.492, 7.194, -3.064], [0.757, 4.445, -2.24], [3.249, 2.75, -2.24], [0.979, 1.439, -2.24], [3.249, 0.128, -2.24], [0.757, 7.066, -2.24], [3.471, 5.755, -2.24], [2.492, 4.316, -1.417], [0.0, 0.0, -1.417], [2.492, 1.439, -0.823], [0.0, 5.755, -0.823], [4.228, 1.311, 0.0], [1.736, 3.006, 0.0], [4.005, 4.316, 0.0], [1.736, 5.627, 0.0], [4.228, 7.322, 0.0], [1.513, 8.633, 0.0], [0.0, 2.878, 0.823], [2.492, 7.194, 0.823], [2.492, 4.316, 1.417], [4.984, 8.633, 1.417], [3.249, 5.884, 2.24], [0.757, 4.188, 2.24], [3.471, 2.878, 2.24], [0.757, 1.567, 2.24], [3.249, 8.505, 2.24], [0.979, 7.194, 2.24], [0.0, 5.755, 3.064], [2.492, 1.439, 3.064], [0.0, 2.878, 3.657], [2.492, 7.194, 3.657], [1.734, 2.747, 4.519], [4.227, 4.437, 4.516], [1.518, 5.76, 4.51], [4.219, 7.062, 4.507], [1.745, 0.128, 4.513], [4.008, 1.447, 4.516], [2.489, 4.316, 5.31], [4.987, 8.633, 5.285], [0.001, 5.744, 5.888], [2.495, 1.448, 5.902], [0.738, 7.32, 6.727], [0.992, 4.328, 6.75], [3.474, 8.634, 6.755], [3.265, 5.616, 6.768], [0.759, 1.307, 6.77], [3.263, 3.002, 6.793], [2.471, 7.183, 7.461], [0.029, 2.895, 7.532], [4.969, 8.607, 8.133], [2.527, 4.333, 8.183], [1.76, 8.496, 8.925], [1.528, 2.879, 8.977], [1.694, 5.854, 8.989], [4.071, 7.166, 9.043], [4.217, 1.529, 9.067], [4.236, 4.21, 9.107], [2.461, 1.416, 9.755], [5.004, 5.759, 10.086], [2.512, 7.143, 10.182], [0.027, 2.877, 10.353], [1.068, 1.47, 11.16], [0.924, 7.124, 11.254], [0.862, 4.336, 11.311], [3.379, 2.788, 11.394], [3.371, 5.85, 11.357], [3.234, 0.02, 11.356], [0.097, 8.632, 12.034], [2.46, 4.255, 12.418], [2.463, 1.497, 12.932], [2.546, 7.457, 13.066], [1.583, 5.707, 13.638], [3.934, 4.869, 13.718], [4.926, 6.574, 14.477], [0.05, 3.334, 14.437], [0.044, 0.627, 14.554], [2.587, 5.32, 15.486], [2.605, 2.455, 15.703], [2.574, 8.278, 15.756], [0.131, 1.532, 17.08], [0.126, 7.228, 17.064], [0.16, 4.369, 16.981], [2.643, 0.52, 18.36], [2.642, 6.267, 18.325], [2.643, 3.442, 18.306], [0.163, 8.182, 19.659], [0.153, 5.324, 19.647], [0.143, 2.464, 19.636], [2.654, 7.194, 20.951], [2.626, 4.388, 20.938], [2.636, 1.455, 20.922]]}, "structure_relaxed_in_r2scan": {"lattice_angstrom": [[4.984, 0.0, 0.0], [0.0, 8.633, 0.0], [0.746, 3.185, 37.638]], "species": ["Nb", "Nb", "Nb", "Nb", "Nb", "Nb", "Nb", "O", "Nb", "Nb", "O", "Ga", "O", "O", "Ga", "Ga", "Ga", "O", "O", "O", "O", "O", "O", "Ga", "Ga", "Ga", "Ga", "O", "O", "O", "O", "O", "O", "Ga", "Ga", "Ga", "Ga", "O", "O", "O", "O", "O", "O", "Ga", "Ga", "Ga", "Ga", "O", "O", "O", "O", "O", "O", "Ga", "Ga", "Ga", "Ga", "O", "O", "O", "O", "O", "O", "Ga", "Ga", "Ga", "Ga", "O", "O", "O", "O", "O", "O", "Ga", "Ga", "Ga", "Ga", "O", "O", "O", "O", "O", "O", "Ga", "Ga", "Ga", "Ga", "O", "O", "O", "O", "O", "O", "Ga", "Ga", "Ga", "Ga", "O", "O", "O", "O", "O", "O", "Ga", "Ga", "Ga", "Ga", "O", "O", "O", "O", "O", "O", "Ga", "Nb", "Nb", "Nb", "O", "O", "Nb", "Nb", "Nb", "Nb", "Nb", "Nb", "Nb", "Nb", "Nb", "Nb", "Nb", "Nb", "Nb", "Nb", "Nb", "Nb", "Nb", "Nb"], "cartesian_positions_angstrom": [[4.373, 5.853, -15.481], [4.289, 0.126, -15.474], [4.378, 2.957, -15.461], [1.732, 7.834, -14.412], [1.963, 5.014, -14.258], [1.874, 2.06, -14.067], [4.606, 3.789, -12.861], [2.176, 6.48, -12.839], [4.139, 6.7, -12.822], [4.194, 0.94, -12.728], [1.604, 3.664, -12.741], [1.62, 0.297, -11.912], [4.394, 2.55, -11.307], [3.257, 8.144, -11.231], [0.119, 5.732, -10.38], [2.705, 7.406, -9.597], [4.978, 2.72, -9.564], [1.766, 5.784, -9.337], [1.75, 2.83, -9.01], [4.322, 4.433, -9.02], [1.713, 0.103, -8.888], [4.385, 7.003, -8.909], [4.096, 1.32, -8.838], [2.504, 4.346, -8.232], [0.077, 8.607, -8.004], [2.525, 1.466, -7.734], [4.925, 5.739, -7.45], [3.189, 5.64, -6.775], [3.27, 3.033, -6.772], [0.979, 4.338, -6.77], [3.488, 8.618, -6.684], [0.772, 7.262, -6.681], [0.834, 1.31, -6.669], [0.008, 2.862, -5.92], [2.496, 7.217, -5.863], [4.977, 0.02, -5.268], [2.495, 4.302, -5.336], [1.728, 8.497, -4.454], [4.225, 1.582, -4.47], [1.516, 2.888, -4.485], [4.233, 4.201, -4.512], [1.745, 5.869, -4.482], [4.009, 7.192, -4.472], [2.492, 1.439, -3.657], [0.0, 5.755, -3.657], [0.0, 2.878, -3.064], [2.492, 7.194, -3.064], [0.757, 4.445, -2.24], [3.249, 2.75, -2.24], [0.979, 1.439, -2.24], [3.249, 0.128, -2.24], [0.757, 7.066, -2.24], [3.471, 5.755, -2.24], [2.492, 4.316, -1.417], [0.0, 0.0, -1.417], [2.492, 1.439, -0.823], [0.0, 5.755, -0.823], [4.228, 1.311, 0.0], [1.736, 3.006, 0.0], [4.005, 4.316, 0.0], [1.736, 5.627, 0.0], [4.228, 7.322, 0.0], [1.513, 8.633, 0.0], [0.0, 2.878, 0.823], [2.492, 7.194, 0.823], [2.492, 4.316, 1.417], [4.984, 8.633, 1.417], [3.249, 5.884, 2.24], [0.757, 4.188, 2.24], [3.471, 2.878, 2.24], [0.757, 1.567, 2.24], [3.249, 8.505, 2.24], [0.979, 7.194, 2.24], [0.0, 5.755, 3.064], [2.492, 1.439, 3.064], [0.0, 2.878, 3.657], [2.492, 7.194, 3.657], [1.738, 2.748, 4.48], [4.223, 4.443, 4.474], [1.519, 5.753, 4.473], [4.226, 7.066, 4.47], [1.739, 0.131, 4.474], [4.007, 1.44, 4.475], [2.491, 4.314, 5.311], [4.987, 8.635, 5.289], [0.005, 5.746, 5.889], [2.496, 1.45, 5.901], [0.752, 7.326, 6.68], [0.986, 4.319, 6.7], [3.478, 8.627, 6.699], [3.259, 5.62, 6.714], [0.754, 1.313, 6.713], [3.268, 3.012, 6.731], [2.48, 7.184, 7.461], [0.023, 2.894, 7.532], [4.979, 8.612, 8.125], [2.522, 4.339, 8.177], [1.77, 8.514, 8.872], [1.53, 2.878, 8.912], [1.688, 5.874, 8.922], [4.064, 7.168, 8.977], [4.212, 1.539, 8.987], [4.242, 4.207, 9.032], [2.471, 1.436, 9.756], [4.993, 5.748, 10.097], [2.512, 7.145, 10.151], [0.017, 2.884, 10.333], [1.03, 1.454, 11.089], [0.923, 7.134, 11.196], [0.848, 4.338, 11.234], [3.323, 2.756, 11.282], [3.37, 5.863, 11.276], [3.208, 0.029, 11.289], [0.061, 8.628, 11.966], [2.451, 4.224, 12.433], [2.428, 1.552, 12.881], [2.503, 7.462, 13.051], [1.579, 5.689, 13.572], [3.956, 4.91, 13.601], [4.947, 6.549, 14.464], [0.047, 3.355, 14.366], [0.029, 0.629, 14.474], [2.585, 5.352, 15.466], [2.584, 2.462, 15.612], [2.547, 8.297, 15.691], [0.098, 1.569, 16.985], [0.087, 7.282, 17.035], [0.152, 4.376, 16.914], [2.592, 0.517, 18.274], [2.637, 6.239, 18.255], [2.618, 3.412, 18.198], [0.136, 8.127, 19.546], [0.182, 5.253, 19.553], [0.097, 2.409, 19.519], [2.654, 7.119, 20.82], [2.646, 4.263, 20.838], [2.587, 1.37, 20.805]]}}], "notes_on_the_results": {"notes": ["in cells 1 and 2 one or more of the contact's atoms have at least four O neighbours, as in their oxide, which the mixed layer's thickness can miss; the barrier is that of this reacted interface", "in cells 1 and 2 the two interfaces together hold much more O than the semiconductor's formula gives, as the search could add and remove atoms; a real contact with less O to draw on could have another barrier", "at electron barriers under 0.27 eV the Fermi level is inside r²SCAN's own conduction band, whose electrons may hold the barrier up", "in 1 of its 2 cells the two crystals have mixed, so the interface isn't abrupt: the barrier there is that of the mixed layer found, and not of the contact's own crystal and face, and the interface energy includes the heat of that reaction, as far as this thin cell and short search let it go", "the search could add or remove atoms at the chemical potentials given, as if from a reservoir, and the interface energy includes what that gained; had the two crystals been their only source, with pure elements left over, the same cells would give 0.48 J/m², or less if those elements reacted in turn"]}, "run_times": ["structure search with the learned potential PET-MAD, 2 runs (114 to 137 atoms): 711 to 758 s each on 16 vCPUs (AMD EPYC).", "r²SCAN relaxation in our DFT code, 2 runs (114 to 137 atoms): 246 to 615 s each on 16 vCPUs (AMD EPYC, Intel Xeon).", "r²SCAN single point in our DFT code (114 atoms): 676 s on 16 vCPUs (Intel Xeon).", "r²SCAN single point in our DFT code (137 atoms): 166 s on 16 vCPUs (AMD EPYC)."]}